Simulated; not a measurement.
{"formula": "Ta2CrB2", "space_group": "P4/mbm", "property": "electron–phonon coupling and superconductivity", "method": {"name": "Harmonic phonons and their coupling to the electrons by linear response in r²SCAN, without spin–orbit coupling, and then the isotropic Eliashberg equations, with an assumed μ* of 0.13, the conventional value (arXiv:cond-mat/9604124), which we take at the phonons' root mean square energy", "program": "dft", "known_error": "In our tests on 39 superconductors it gave 0.3 to 5.5 times the measured transition temperature, and typically 1.3 times, on 20 its λ was typically 1.5 times the value inferred from experiment, and a few metals that hardly superconduct, or don't, got transitions of up to 12 K."}, "notes": ["The mesh of phonons stands for a supercell 12 Å wide. The electrons' smearing of 0.4 eV, with which the phonons were calculated, can hide a weak charge-density wave. For the sums over the Fermi surface, the phonons and their coupling were interpolated onto a much denser mesh.", "With an eighth of the points on the mesh for the Fermi surface, λ comes out within 1%. The full mesh's density of states is within 3% of the converged one. The phonons' own mesh wasn't refined. At q = (0, 0, 0.5), q = (0.5, 0, 0) and q = (0.5, 0.5, 0.5) in the reciprocal axes of the cell that is given, where a distortion would double the primitive cell, the phonons are merely interpolated, so an instability there could be missed.", "Spin–orbit coupling is left out, which may matter with Ta.", "A transition temperature of zero means that none was found down to 0.1 K."], "caution": "Some of these results are doubtful; see the notes after them.", "values": {"electron_phonon_coupling_lambda": 0.2, "lambda_by_the_element_that_moves": {"Ta": 0.1, "Cr": 0.06, "B": 0.03}, "three_lowest_branches_share_of_lambda_percent": 14, "most_strongly_coupled_share_of_the_zone_that_gives_half_of_lambda_percent": 22, "superconducting_temperature_K": 0.0, "superconducting_temperature_at_other_mu_star_K": {"0.10": 0, "0.16": 0}, "superconducting_temperature_anisotropic_K": 0.0, "sommerfeld_coefficient_with_phonon_enhancement_mJ_per_K2_per_mol_of_formula_units": 4.2, "states_of_both_spins_at_fermi_level_per_eV_per_atom": 0.3, "plasma_energy_eV": 2.4, "root_mean_square_fermi_speed_1e6_m_per_s": 0.29, "coupling_weighted_logarithmic_mean_phonon_energy_meV": 28, "coupling_weighted_root_mean_square_phonon_energy_meV": 38, "lambda_times_mean_square_phonon_energy_meV2": 280, "phonon_energy_below_which_half_of_lambda_lies_meV": 26, "highest_phonon_energy_meV": 86}, "structure": {"cell": {"a": 5.916, "c": 3.223}, "sites": [["Ta", "4g", 0.1808, 0.6808, 0], ["Cr", "2b", 0, 0, 0.5], ["B", "4h", 0.3889, 0.8889, 0.5]], "relaxed_in": "r²SCAN", "starting_structure": "a calculated one from the Materials Project"}, "ground_state": {"method": "r²SCAN", "program": "dft", "energy_above_hull_meV_per_atom": 0, "magnetic_order": "none"}, "notes_on_the_results": {"notes": ["The density of states is averaged over much less than 0.1 eV, and a mean over that range differs from it."]}, "run_times": {"this_property": ["r²SCAN single point, 2 runs (10 atoms): 5 s (80 k-points) and 8 s (784 k-points) on 4 vCPUs.", "r²SCAN relaxation (10 atoms, 350 k-points, 3 steps): 17 s on 4 vCPUs (Intel Xeon Platinum 8175M).", "r²SCAN DFPT electron–phonon coupling with its ground state, Boltzmann resistivity and Eliashberg equations (10 atoms, 324 k-points, 12-point q-mesh, 6,144-point fine k- and q-mesh): 91 min on 60 vCPUs (Intel Xeon).", "Together these used 91 vCPU-hours."]}}